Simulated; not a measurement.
{"formula": "ZnInGaO4", "space_group": "R3m", "property": "a dopant's or impurity's charge states, levels and formation energy", "of": {"defect": "P on Zn's site"}, "series": ["Guests on Zn's site in ZnInGaO4 (R3m)", "P on Zn's site in different crystals"], "results": {"r²SCAN": {"method": {"name": "r²SCAN supercell at one k-point, searched from several starting structures in PBEsol, corrected for its size, and set against HSE06's band edges, with the energies of the states that are stable or nearly so from a larger supercell of 175 atoms", "program": "VASP 6.6.1 for the supercells and the alignment of the band edges, and our DFT code for the host's permittivities, gap in HSE06 and competing phases, with our own scripts for the search, the relaxations and the size correction", "known_error": "As it's run here, against 16 measured levels of s and p elements on a site (12 in Si or Ge), this method was 0.09 eV off on average, or 7% of the gap (34% at worst), where guessing mid-gap is 31% off. That passed our mark. It gave no value for 2 more. The tests of the method as it's run here weren't blind: the calculation, and our rules for which values count, were refined after results on those cases had been seen, though nothing was fitted to them. Formation energies were checked only for 8 interstitial 3d metals in Si, and were 0.43 eV (16%) from measured ones on average, and mostly too low.", "formation_energies": "They are VASP's, all lowered by 0.08 eV, which is our DFT code's difference from it on single points at a charge of +3, each with its own elements. That is because VASP's PAW files here are lighter."}, "values": {"host_band_gap_in_HSE06_eV": 3.03, "stable_charges": [3, 2], "further_charges_may_be_stable": true, "transition_levels": [{"charges": "+3/+2", "above_valence_band_eV": null, "below_conduction_band_eV": null}], "formation_energy_with_fermi_level_at_valence_band_top_eV": {"+3": -7.37, "+2": null}, "formation_energy_with_fermi_level_in_mid_gap_eV": -2.83, "growth_for_these_energies": {"favours_the_defect": "most", "chemical_potentials_from_elements_at_0_K_eV": {"P": -1.35, "Zn": -0.21}, "in_equilibrium_with": ["the phases into which the crystal would decompose, in its place", "solid InO from Alexandria", "solid ZnO from the Materials Project", "solid In₂O₃ from the Materials Project", "solid In₂O(PO₄) from the Materials Project"]}}, "bader_charges": {"method": "Bader's partition of r²SCAN's density in our DFT code, on VASP's structures and spins, in units of e. They are usually much smaller than formal charges.", "by_the_cell's_charge": {"+3": {"guest": 3.88, "atom_that_it_replaces": 1.32, "nearest_neighbours": [{"element": "O", "count": 4, "mean_charge": -1.52, "in_the_perfect_crystal": -1.31}]}}}, "second_code": {"method": "Our DFT code repeated the stable states in r²SCAN as single points on VASP's structures and spins, with its own PAW files and its own energies of the elements. It then searched each for a lower electronic state, with the spin free and the atoms held. The structures, the band edges, any change in a larger supercell and any hydrogen-like estimate are taken from the first calculation, so those aren't checked.", "formation_energy_from_the_elements_in_mid_gap": {"VASP_eV": -3.89, "dft_eV": -3.97, "difference_as_percent": -2.1}, "search_by_charge": {"+3": "It found no state more than 0.05 eV lower."}}}, "HSE06": {"method": {"name": "HSE06 supercell at one k-point, with the atoms relaxed from where r²SCAN left them after a search in PBEsol, and corrected for its size, with r²SCAN's changes of energy in a larger supercell of 175 atoms", "program": "Our DFT code, after the semilocal runs in VASP 6.6.1, with our own scripts for the search, the relaxations and the size correction", "known_error": "As it's run here, against 18 measured levels of s and p elements on a site (13 in Si or Ge), this method was 0.08 eV off on average, or 9% of the gap (36% at worst), and mostly too high, where guessing mid-gap is 32% off. That passed our mark. The tests of the method as it's run here weren't blind: the calculation, and our rules for which values count, were refined after results on those cases had been seen, though nothing was fitted to them."}, "values": {"host_band_gap_eV": 3.06, "stable_charges": null, "transition_levels": [{"charges": "+3/+2", "above_valence_band_eV": null, "below_conduction_band_eV": null}, {"charges": "+2/+1", "above_valence_band_eV": null, "below_conduction_band_eV": null}, {"charges": "+1/0", "above_valence_band_eV": null, "below_conduction_band_eV": null}]}}, "DD-RSH-CAM": {"method": {"name": "DD-RSH-CAM supercell at one k-point, with the atoms relaxed from where r²SCAN left them after a search in PBEsol, and corrected for its size, with r²SCAN's changes of energy in a larger supercell of 175 atoms", "program": "Our DFT code, after the semilocal runs in VASP 6.6.1, with our own scripts for the search, the relaxations and the size correction", "known_error": "As it's run here, against 16 measured levels of s and p elements on a site (13 in Si or Ge), this method was 0.10 eV off on average, or 10% of the gap (42% at worst), and mostly too high, where guessing mid-gap is 31% off. That passed our mark. It gave no value for 2 more. The tests of the method as it's run here weren't blind: the calculation, and our rules for which values count, were refined after results on those cases had been seen, though nothing was fitted to them."}, "values": {"host_band_gap_eV": 4.49, "stable_charges": null, "transition_levels": [{"charges": "+3/+2", "above_valence_band_eV": null, "below_conduction_band_eV": null}, {"charges": "+2/+1", "above_valence_band_eV": null, "below_conduction_band_eV": null}, {"charges": "+1/0", "above_valence_band_eV": null, "below_conduction_band_eV": null}]}}}, "agreement": "This defect has settled charges or levels only in r²SCAN, so no other functional confirms them.", "formation_energy_from_the_elements_in_mid_gap": {"about": "The guest comes from its element at 0 K, and any atom that it replaces returns to its own, so no compound limits their chemical potentials. The Fermi level is in the middle of HSE06's gap, and each method has its own lowest charge there. The elements have r²SCAN's structures and magnetic orders in each method, but for weak moments and moves worth under 0.05 eV, and any change that r²SCAN found in a larger supercell is added in each. Unless it's noted otherwise, the r²SCAN and rev-vdW-DF2 values are VASP's, shifted by our DFT code's difference from it on single points in r²SCAN. The HSE06 value comes from the same code and supercells as its levels, with no dispersion forces. The rev-vdW-DF2 value comes from single points in VASP on r²SCAN's structures and spins, at each charge within 0.5 eV of the lowest in r²SCAN. HSE06's and rev-vdW-DF2's formation energies haven't been checked against measurements.", "r²SCAN": {"program": "VASP, shifted towards our DFT code", "charge": 3, "energy_eV": -3.97}, "HSE06": {"program": "our DFT code", "charge": 3, "energy_eV": -4.33, "by_charge_with_fermi_level_at_valence_band_top_eV": {"+3": -8.91}}, "rev-vdW-DF2": {"program": "VASP, shifted towards our DFT code", "charge": 3, "energy_eV": -3.79}, "agreement": {"on_the_sign": "they agree", "spread_eV": 0.54, "spread_as_percent_of_the_mean_size": 13}}, "explaining_quantities": {"about": "These are for the first supercell, and the charges that came out stable, except those whose energy is only an estimate. Each functional relaxes from the last one's structure, and stops once it's predicted to gain under 8 meV more (16 in r²SCAN, after its first step), so distances may be a few hundredths of an Å off its own minimum, or still the last one's. One k-point can split bonds that should be equal, by as much as 6% for a soft centre in a narrow gap, and so a splitting of that size doesn't show a real distortion. A guest's move off its site may be false too. Orbitals are Kohn–Sham ones at the supercell's one k-point, which misses the band edges, and count from that functional's own valence-band top with no correction for the cell's charge, so they aren't transition levels. The nearest atoms needn't all be bonded.", "host_band_edges_on_r²SCAN's_structure_with_the_mean_potentials_aligned": {"r²SCAN": {"valence_band_top_eV": 0.0, "conduction_band_bottom_eV": 1.76}, "HSE06": {"valence_band_top_eV": -0.96, "conduction_band_bottom_eV": 2.07}}, "host_static_permittivity_in_r²SCAN_principal_values": [9.4, 9.4, 13.0], "r²SCAN": {"moments_and_shares": "within VASP's atomic spheres", "nearest_atoms_of_the_replaced_atom_Å": {"O": [1.97, 1.99, 1.99, 1.99]}, "by_charge": {"+3": {"nearest_atoms_Å": {"O": [1.55, 1.55, 1.55, 1.57]}, "guest_off_its_site_Å": 0.18, "largest_move_of_a_host_atom_Å": 0.52, "the_cell's_moment_μB": 0, "highest_filled_orbital": {"eV": -0.31, "percent_on_the_guest": 0}, "lowest_empty_orbital": {"eV": 2.51, "percent_on_the_guest": 0}}}}, "HSE06": {"moments_and_shares": "Hirshfeld's and Voronoi's, in our DFT code", "nearest_atoms_of_the_replaced_atom_Å": {"O": [1.98, 2.0, 2.0, 2.0]}, "by_charge": {"+3": {"is_settled": false, "nearest_atoms_Å": {"O": [1.55, 1.55, 1.55, 1.58]}, "guest_off_its_site_Å": 0.18, "largest_move_of_a_host_atom_Å": 0.52, "the_cell's_moment_μB": 0, "highest_filled_orbital": {"eV": -0.26, "percent_on_the_guest": 0}, "lowest_empty_orbital": {"eV": 3.85, "percent_on_the_guest": 0}}}}, "DD-RSH-CAM": {"moments_and_shares": "Hirshfeld's and Voronoi's, in our DFT code", "nearest_atoms_of_the_replaced_atom_Å": {"O": [1.99, 2.0, 2.0, 2.0]}, "by_charge": {"+3": {"is_settled": false, "nearest_atoms_Å": {"O": [1.54, 1.54, 1.54, 1.56]}, "guest_off_its_site_Å": 0.22, "largest_move_of_a_host_atom_Å": 0.56, "the_cell's_moment_μB": 0, "highest_filled_orbital": {"eV": -0.15, "percent_on_the_guest": 0}, "lowest_empty_orbital": {"eV": 5.37, "percent_on_the_guest": 0}}}}}, "structure": {"host": {"relaxed_in": "r²SCAN", "relaxed_by": "our DFT code", "cell": {"a": 3.311, "c": 25.765}, "sites": [["Zn", "3a", 0, 0, 0], ["In", "3a", 0, 0, 0.2157], ["Ga", "3a", 0, 0, 0.4317], ["O", "3a", 0, 0, 0.0977], ["O", "3a", 0, 0, 0.3553], ["O", "3a", 0, 0, 0.5074], ["O", "3a", 0, 0, 0.9235]], "starting_structure": "a calculated one from the Materials Project"}, "defect_in_r²SCAN": {"supercell_vectors_Å": [[-4.966, -8.601, 0.0], [4.966, -8.601, 0.0], [-1.655, -4.779, 8.588]], "the_16_nearest_atoms_from_the_guest_by_charge_Å": {"+3": [["O", -1.28, -0.74, 0.47], ["O", 0.0, 1.48, 0.47], ["O", 1.28, -0.74, 0.47], ["O", 0.0, 0.0, -1.57], ["O", 0.0, 0.0, 2.74], ["Zn", 1.62, -2.89, 0.16], ["Zn", 3.31, 0.04, 0.15], ["Zn", -1.63, -2.91, 0.23], ["Zn", 1.7, 2.87, 0.23], ["Zn", -3.37, 0.06, 0.17], ["Zn", -1.74, 2.89, 0.17], ["In", -0.01, 1.95, -2.81], ["In", -1.69, -0.97, -2.81], ["Ga", -0.01, 1.88, 2.89], ["Ga", -1.63, -0.93, 2.89], ["Ga", 1.62, -0.94, 2.93]]}}}, "notes": {"on all the methods": ["Charges from +3 to +1 were calculated, in a supercell of 63 atoms whose images lie 9.9 Å apart. There, at one mean-value k-point, away from Γ, VASP relaxed 18 defect structures with PBEsol, and then, with r²SCAN, the best at each charge that the defect held. A relaxation stops, often at its first step in the second functional, once it is predicted to gain under 4 meV more in the first or 8 meV in the second (16 after its first step), and that gain is counted. One that runs out of steps may have up to 50 meV left. The size correction (after Kumagai and Oba) uses a static permittivity of 9.4 to 13.0 by axis. Of the structures in PBEsol, 4 began from random distortions, at a charge of +3. Where PBEsol left other forms near the best there, the lowest few were relaxed in r²SCAN too. Last, one in PBEsol began from the best structure of a nearby charge. That stage found no clearly lower state that is counted.", "Only the nearest neighbours are listed, so longer bonds may be left out.", "Every value leaves out spin–orbit coupling, which in r²SCAN narrows the host's gap by 0.02 eV (1%).", "The host was relaxed with its symmetry kept. On a coarser k-mesh that both codes took, VASP's gap with the supercell's PAW files differs from our DFT code's in HSE06 by −0.051 eV (−1.7%), and in DD-RSH-CAM by −0.065 eV (−1.5%). The conduction-band bottom is set by our DFT code's gap, so depths below it from VASP's cells would change by as much against VASP's own.", "DD-RSH-CAM's share of exact exchange comes from the electronic permittivity in r²SCAN, and wasn't made self-consistent. Fitted to the screening in the random-phase approximation on r²SCAN's bands, its inverse range is 1.45 Å⁻¹.", "The search can still miss a lower structure. In 91 settled defects of a random sample, twelve further random starting structures at each charge that they held lowered the least energy at some Fermi level by over 0.1 eV in 11, in r²SCAN's first supercell. The median of those falls was 0.4 eV (17% of the gap), and the largest 1.9 eV. Counting unstable charges too, 27 of 424 states fell by over 0.1 eV. This record's values include no such further random structures.", "To scale any error here, 0.1 eV is 3.3% of this crystal's gap in HSE06. The tests and other runs of ours that the methods' notes cite mostly used earlier builds of the programs."], "on r²SCAN": ["Aligned by the mean electrostatic potential, HSE06's valence-band top lies 0.96 eV below r²SCAN's, and its conduction-band bottom 0.32 eV above r²SCAN's, whose gap is 1.76 eV with the supercell's settings. Unless it is said below, a deep level stays put while those edges move, so its depth changes by that edge's shift.", "With r²SCAN, VASP also relaxed the states that are stable or nearly so in a larger supercell, of 175 atoms whose images lie 12.8 Å apart, and corrected them likewise. That changed their energies by −0.24 eV at +3. The results include those changes, while the structures are the first cell's. Any other charge takes the change of the nearest one that was repeated. Counting from the valence-band top, the first cell alone gave (+3/+2) not settled; (+2/+1) not settled; (+1/0) not settled. A still larger cell might move the formation energy by up to as much again, either way.", "The level (+3/+2) isn't settled: at a charge of +2, no state was found that holds its electron, but with a calculated band mass of 0.23 free-electron masses that would be bound too tightly for a hydrogen-like model. It isn't known whether the defect can turn negative.", "At a charge of +3, it has 4 O at 1.56 Å, where Zn had 4 O at 1.99 Å.", "These energies put the crystal 22 meV per atom above its competing phases of other formulas, which is within the functional's error, so it is taken as level with them, which narrows the chemical potentials' range or fixes them.", "These further numbers aren't settled. By r²SCAN's own states, at +3, +2 and +1, the metastable (+2/+1) lies 0.91 eV below the conduction-band bottom, and (+3/+2) lies 2.40 eV inside the conduction band. A level so far inside a band says little of the defect, since one of its two states is then far from the lowest at its charge.", "Whether a charge more negative than +2 is stable isn't known, since that turns on an energy that this method can't give.", "These numbers aren't settled, and are only for information. With the Fermi level at the valence-band top, the formation energy came out at −4.60 eV or less at a charge of +2, −1.68 eV or less at +1 and 1.32 eV or less at 0. A bound isn't a run's energy, but that of the next charge with a weakly bound carrier added.", "O₂ is taken as no richer than at 1000 K and 1 bar, and all else is at 0 K. With the Fermi level less than 2.46 eV above the valence-band top its energy is below zero, so it would form until it had pushed the Fermi level back.", "The size correction reaches 2.0 eV in the first supercell, so the energy at a charge of +3 is less sure. HSE06 often makes so wide a gap too narrow, by a few tenths of an eV or, in the widest, by over 2 eV, so levels may lie further from one edge or both than is given, and one just inside the true gap may be missed. The edges' error also passes into the formation energies of charged states, and of those with a shallow or localised carrier.", "The chemical potentials rest on energies at 0 K in r²SCAN, by our DFT code, of the elements, the host and any competing phases, each relaxed within its symmetry and searched for lower magnetic states in small cells. Those phases were picked from lists of known and predicted crystals by earlier calculations and learned potentials' estimates, so one may have been missed. Unmeasured cells that seem to be only the host with a little of the guest weren't counted.", "The potentials depend on a compound of which our lists have no measured structure. If it isn't really so stable, the defect would usually cost less."], "on HSE06": ["Our DFT code then relaxed the perfect cell and four of the defect's structures in HSE06, on the same lattice. The perfect cell's atoms moved by up to 0.01 Å, which gained 0.02 eV, and the defect's structures were given the same moves beforehand. The valence-band top and the gap of 3.06 eV are HSE06's by our DFT code for the crystal's own cell, whose atoms were relaxed likewise, but on a k-mesh and with its symmetry kept. That widened the gap by 0.03 eV.", "At each structure's end our DFT code searched for a lower electronic state, with the net spin free. The atoms were held in that search, so it can miss a state that is lower only once they have moved. For the states that count it found none more than 0.03 eV lower.", "With r²SCAN, VASP also relaxed the states that are stable or nearly so in a larger supercell, of 175 atoms whose images lie 12.8 Å apart, and corrected them likewise. That changed their energies by −0.24 eV at +3. HSE06 wasn't run in that cell, and its energies at those charges are given the same changes. Any other charge takes the change of the nearest one that was repeated.", "As the Fermi level rises through the gap, the defect's charge seems to go from +3 to +2, then +1, then 0. (+3/+2) isn't settled: at a charge of +2, no state was found that holds its electron, but with a calculated band mass of 0.23 free-electron masses that would be bound too tightly for a hydrogen-like model. (+2/+1) isn't settled: at a charge of +2, no state was found that holds its electron, but with a calculated band mass of 0.23 free-electron masses that would be bound too tightly for a hydrogen-like model. (+1/0) isn't settled: at a charge of +1, a further electron may well be held like the one before it, but this method can't show by how much. It isn't known whether the defect can turn negative.", "Counting from the valence-band top, the study from r²SCAN's energies, in HSE06's gap of 3.03 eV on r²SCAN's structure, has (+3/+2) not settled; (+2/+1) not settled; (+1/0) not settled. Not all of that study's levels are settled.", "At a charge of +3, it has 4 O at 1.55 to 1.58 Å, where Zn had 4 O at 1.99 Å.", "The defect's own relaxation in HSE06 gained 0.04 eV at +3, 0.04 eV at +2 and 0.02 eV at +1.", "These further numbers aren't settled. Another state at a charge of +2 isn't counted, since some of the charge is in a band. If it is counted, then by HSE06's own states, at +3, +2 and +1, (+3/+2) lies 0.06 eV below the conduction-band bottom, and (+2/+1) lies 1.85 eV inside the conduction band. The energy of so spread an electron depends on the cell. At its one k-point, the perfect crystal's lowest empty level lies 0.99 eV above the conduction-band bottom, and the electron gains up to 0.18 eV by exchange with itself.", "HSE06 often makes so wide a gap too narrow, by a few tenths of an eV or, in the widest, by over 2 eV, so levels may lie further from one edge or both than is given, and one just inside the true gap may be missed."], "on DD-RSH-CAM": ["Our DFT code then relaxed the perfect cell and four of the defect's structures in DD-RSH-CAM, on the same lattice. The perfect cell's atoms moved by up to 0.02 Å, which gained 0.06 eV, and the defect's structures were given the same moves beforehand. The valence-band top and the gap of 4.49 eV are DD-RSH-CAM's by our DFT code for the crystal's own cell, whose atoms were relaxed likewise, but on a k-mesh and with its symmetry kept. That widened the gap by 0.06 eV. DD-RSH-CAM's share of exact exchange falls from 100% at short range to 24% at long range, which is the inverse of the crystal's electronic permittivity, and is half way between at 0.3 Å.", "At each structure's end our DFT code searched for a lower electronic state, with the net spin free. The atoms were held in that search, so it can miss a state that is lower only once they have moved. For the states that count it found none more than 0.03 eV lower.", "With r²SCAN, VASP also relaxed the states that are stable or nearly so in a larger supercell, of 175 atoms whose images lie 12.8 Å apart, and corrected them likewise. That changed their energies by −0.24 eV at +3. DD-RSH-CAM wasn't run in that cell, and its energies at those charges are given the same changes. Any other charge takes the change of the nearest one that was repeated.", "As the Fermi level rises through the gap, the defect's charge seems to go from +3 to +2, then +1, then 0. (+3/+2) isn't settled: at a charge of +2, no state was found that holds its electron, but with a calculated band mass of 0.23 free-electron masses that would be bound too tightly for a hydrogen-like model. (+2/+1) isn't settled: at a charge of +2, no state was found that holds its electron, but with a calculated band mass of 0.23 free-electron masses that would be bound too tightly for a hydrogen-like model. (+1/0) isn't settled: at a charge of +1, a further electron may well be held like the one before it, but this method can't show by how much. It isn't known whether the defect can turn negative.", "Counting from the valence-band top, the study from r²SCAN's energies, in HSE06's gap of 3.0 eV, has (+3/+2) not settled; (+2/+1) not settled; (+1/0) not settled. Not all of that study's levels are settled.", "At a charge of +3, it has 4 O at 1.54 to 1.56 Å, where Zn had 4 O at 2.00 Å.", "The defect's own relaxation in DD-RSH-CAM gained 0.12 eV at +3, 0.13 eV at +2 and 0.09 eV at +1.", "These further numbers aren't settled. Another state at a charge of +2 isn't counted, since some of the charge is in a band. If it is counted, then by DD-RSH-CAM's own states, at +3, +2 and +1, (+3/+2) lies 0.31 eV below the conduction-band bottom, and (+2/+1) lies 1.83 eV inside the conduction band. The energy of so spread an electron depends on the cell. At its one k-point, the perfect crystal's lowest empty level lies 1.03 eV above the conduction-band bottom, and the electron gains up to 0.48 eV by exchange with itself.", "In our tests on oxides of Zn, Cd or main-group metals, DD-RSH-CAM's gap was usually wider than the measured one, in nine of them by 0.7 eV on average. So this gap may be too wide, and levels may lie nearer one edge or both than is given."]}, "run_times": ["HSE06 single point, with a search for lower states, in our DFT code (63 atoms): 171 s on 8 vCPUs (AMD EPYC).", "HSE06 relaxation, with a search for lower states, in our DFT code (63 atoms): 124 s on 8 vCPUs (AMD EPYC).", "HSE06 band edges of the host in our DFT code (7 atoms): 11 s on 16 vCPUs (AMD EPYC).", "HSE06 relaxation of the host's own cell in our DFT code (7 atoms): 36 s on 8 vCPUs (AMD EPYC).", "HSE06 band edges of the host in our DFT code (7 atoms): 19 s on 8 vCPUs (AMD EPYC).", "HSE06 relaxation, with a search for lower states, in our DFT code, 4 runs (63 atoms): 14 to 25 s each on one H200.", "DD-RSH-CAM single point, with a search for lower states, in our DFT code (63 atoms): 296 s on 8 vCPUs (AMD EPYC).", "DD-RSH-CAM relaxation, with a search for lower states, in our DFT code (63 atoms): 214 s on 8 vCPUs (AMD EPYC).", "DD-RSH-CAM band edges of the host in our DFT code (7 atoms): 19 s on 16 vCPUs (AMD EPYC).", "DD-RSH-CAM relaxation of the host's own cell in our DFT code (7 atoms): 60 s on 8 vCPUs (AMD EPYC).", "DD-RSH-CAM band edges of the host in our DFT code (7 atoms): 63 s on 8 vCPUs (Intel Xeon).", "DD-RSH-CAM relaxation, with a search for lower states, in our DFT code, 2 runs (63 atoms): 24 s each on one H100.", "DD-RSH-CAM relaxation, with a search for lower states, in our DFT code, 2 runs (63 atoms): 30 to 32 s each on one H200.", "HSE06 single point of a reference in our DFT code, 2 runs (2 to 4 atoms): 20 to 28 s each on 8 vCPUs (AMD EPYC).", "r²SCAN single point, with a search for lower states, in our DFT code, 2 runs (63 atoms): 27 to 30 s each on 8 vCPUs (AMD EPYC).", "r²SCAN single point of a reference in our DFT code, 2 runs (2 to 4 atoms): 3 to 6 s each on 8 vCPUs (AMD EPYC)."]}